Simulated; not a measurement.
{"formula": "Ca2YMgS4", "space_group": "P2/m", "property": "Bader charges", "method": {"name": "r²SCAN, with Bader's analysis of the density", "program": "our DFT code", "known_error": "In our tests on over 100 crystals, our DFT code's and VASP's mean charges of an element differed by 0.01 e in the median, and by about 0.3 e at most, in perchlorates, where our DFT code's match a calculation with all the electrons."}, "notes": ["A Bader charge is not an oxidation state: in a salt it's usually smaller, and in an alloy it also counts how the atoms share the space.", "Our own script averages the atoms' charges, and gives any maximum of the density on a bond between two like atoms of a non-metal or metalloid to those atoms.", "Electrons between the atoms, as in an electride, count as an atom's unless the density has a maximum there."], "values": {"mean_charges_e": {"Ca": 1.45, "Y": 1.85, "Mg": 1.72, "S": -1.62}, "mean_basin_volumes_Å3": {"Ca": 13.1, "Y": 14.9, "Mg": 6.0, "S": 30.5}}, "structure": {"cell": {"a": 6.783, "b": 3.894, "c": 6.798, "beta": 109.51}, "sites": [["Ca", "1a", 0, 0, 0], ["Ca", "1e", 0.5, 0.5, 0], ["Y", "1f", 0, 0.5, 0.5], ["Mg", "1g", 0.5, 0, 0.5], ["S", "2m", 0.2538, 0, 0.7404], ["S", "2n", 0.2635, 0.5, 0.268]], "relaxed_in": "r²SCAN", "starting_structure": "a calculated one from the Alexandria database"}, "ground_state": {"method": "r²SCAN", "program": "our DFT code", "energy_above_hull_meV_per_atom": 56, "magnetic_order": "none"}, "run_times": {"this_property": ["Our DFT code, r²SCAN single point with Bader charges (8 atoms, 540 k-points): 8 s on 16 vCPUs (AMD EPYC)."]}}